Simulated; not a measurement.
{"formula": "La3Ni2RhSn3", "space_group": "P-62m", "property": "plasma frequency and Fermi velocity", "method": {"name": "r²SCAN", "program": "The DFT code and BoltzTraP2 26.3.1", "known_error": "In our tests on 28 metals, its plasma frequencies missed the measured ones by 13% in the median and were mostly too high, most of all in the magnets Fe and FeSn, at 1.7 and 2.6 times the measured."}, "notes": ["BoltzTraP2 interpolated the bands from 108 irreducible k-points. The sums over the Fermi surface are at 300 K, without spin–orbit coupling. The plasma frequency is Drude's, unscreened. All electrons are taken to have one mean free path λ, which isn't calculated. Correlations that make electrons heavier are left out."], "structure": {"cell": {"a": 7.47, "c": 4.191}, "sites": [["La", "3f", 0.4181, 0, 0], ["Ni", "2d", "1/3", "2/3", 0.5], ["Rh", "1a", 0, 0, 0], ["Sn", "3g", 0.7514, 0, 0.5]], "relaxed_in": "r²SCAN", "starting_structure": "a calculated one from the Open Quantum Materials Database"}, "values": {"plasma_frequency_eV": 2.65, "rms_fermi_velocity_1e5_m_per_s": 4.06, "resistivity_times_mean_free_path_1e-16_ohm_m2": 29.5, "lowest_plasma_frequency_eV": 2.33, "highest_plasma_frequency_eV": 3.2, "resistivity_times_mean_free_path_along_best_axis_1e-16_ohm_m2": 19.7, "resistivity_times_mean_free_path_along_worst_axis_1e-16_ohm_m2": 39.3}, "ground_state": {"method": "r²SCAN", "program": "dft", "energy_above_hull_meV_per_atom": 13, "magnetic_order": "none"}, "notes_on_the_results": {"notes": ["The plasma frequency is 2.33 eV in the ab plane and 3.20 along c, with a root mean square of 2.65. On their own k-mesh, these sums have 0.37 states per eV and atom at the Fermi level.", "The resistivity times λ is 39.3 × 10⁻¹⁶ Ω m² in the ab plane and 19.7 along c, with a harmonic mean of 29.5."]}, "run_times": {"this_property": ["r²SCAN single point with band energies (9 atoms, 270 k-points, bands at 48 k-points): 31 s on 4 vCPUs (AMD EPYC).", "r²SCAN single point with band energies, 2 runs (9 atoms, 270 k-points): 18 s (bands at 108 k-points) and 39 s (bands at 320 k-points) on 16 vCPUs (AMD EPYC).", "BoltzTraP2, band interpolation and Boltzmann transport, 2 runs (9 atoms, 5 bands): 6 s (48 irreducible k-points) and 6 s (108 irreducible k-points) on 4 vCPUs (AMD EPYC).", "Together these used 18 vCPU-minutes."]}}